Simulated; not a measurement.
{"formula": "Y2Ni4CuSb3", "space_group": "P-4m2", "property": "electric field gradients and quadrupole couplings", "method": {"name": "r²SCAN", "program": "our DFT code", "known_error": "In our tests on 74 crystals, 83 quadrupole couplings of various elements lay typically 10% from the measured ones, and within 25% four times in five, though small ones can be far off."}, "notes": ["The gradients are for atoms at rest. Vzz is the tensor's principal value of largest size. A coupling is the size of eQVzz/h, for the isotope's tabulated quadrupole moment Q (Stone, IAEA, INDC(NDS)-0833, 2021). A site's number counts its element's sites in the structure's order.", "Spin–orbit coupling is left out, which can move the gradients at and beside Sb. In our tests it moved some heavy elements' by next to nothing, and Bi's in Bi₂Se₃ by over half."], "caution": "Some of these results are doubtful; see the notes after them.", "values": {"sites": {"Y": {"Vzz_1e21_V_per_m2": -1.46, "asymmetry": 0.33}, "Ni1": {"Vzz_1e21_V_per_m2": 1.29, "asymmetry": 0.0, "isotope": "61Ni", "quadrupole_coupling_size_MHz": 5.04, "highest_NQR_line_MHz": 2.52}, "Ni2": {"Vzz_1e21_V_per_m2": 0.56, "asymmetry": 0.0, "isotope": "61Ni", "quadrupole_coupling_size_MHz": 2.21, "highest_NQR_line_MHz": 1.11}, "Ni3": {"Vzz_1e21_V_per_m2": -0.51, "asymmetry": 0.36, "isotope": "61Ni", "quadrupole_coupling_size_MHz": 1.99, "highest_NQR_line_MHz": 1.02}, "Cu": {"Vzz_1e21_V_per_m2": 0.79, "asymmetry": 0.0, "Vzz_axis": "along c", "isotope": "63Cu", "quadrupole_coupling_size_MHz": 4.23, "highest_NQR_line_MHz": 2.11}, "Sb1": {"Vzz_1e21_V_per_m2": -3.05, "asymmetry": 0.0, "isotope": "121Sb", "quadrupole_coupling_size_MHz": 40.0, "highest_NQR_line_MHz": 12.0}, "Sb2": {"Vzz_1e21_V_per_m2": -1.58, "asymmetry": 0.79, "isotope": "121Sb", "quadrupole_coupling_size_MHz": 20.7, "highest_NQR_line_MHz": 5.66}}}, "structure": {"cell": {"a": 4.219, "c": 10.036}, "sites": [["Y", "2g", 0, 0.5, 0.2517], ["Ni", "1a", 0, 0, 0], ["Ni", "1b", 0.5, 0.5, 0], ["Ni", "2g", 0, 0.5, 0.6234], ["Cu", "1c", 0.5, 0.5, 0.5], ["Sb", "1d", 0, 0, 0.5], ["Sb", "2g", 0, 0.5, 0.8651]], "relaxed_in": "r²SCAN", "starting_structure": "a guess, made by putting other elements into a known structure and scaling its cell"}, "ground_state": {"method": "r²SCAN", "program": "our DFT code", "energy_above_hull_meV_per_atom": 50, "magnetic_order": "none"}, "notes_on_the_results": {"notes": ["By Löwdin's projections, Cu's d orbitals hold 9.76 electrons, and dxy + dx²−y² − (dxz + dyz)/2 − dz² is 0.00, with z along the axis of Vzz. These counts move charge from anions to cations, so they compare only between sites with like neighbours, and to about 0.03 electron. A positive imbalance makes Vzz more positive, but uneven p orbitals, which aren't counted, often outweigh it.", "The gradient at Ni1, Ni2 and Ni3 is less sure than the known error says. In our repeats of gradients over 0.3 × 10²¹ V/m² that passed our other checks, our DFT code's and VASP's sizes differed by over a quarter at 17 of 48 sites of Ni and 12 of 44 of Ir, against 4% of all others.", "At Y, Ni1, Ni2, Ni3, Sb1 and Sb2, a coarser mesh of k-points may change the gradient by up to a quarter, or by 0.04 × 10²¹ V/m² where it is small."]}, "run_times": {"this_property": ["Our DFT code, r²SCAN single point with electric field gradients (10 atoms, 2,250 k-points): 43 s on 16 vCPUs (AMD EPYC).", "Our DFT code, r²SCAN single point with electric field gradients (10 atoms, 1,024 k-points): 88 s on 4 vCPUs (Intel Xeon).", "Our DFT code, r²SCAN single point (10 atoms, 486 k-points): 72 s on 4 vCPUs (Intel Xeon).", "Together these used 22 vCPU-minutes."]}}